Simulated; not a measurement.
{"formula": "Na2LiNpS4", "space_group": "P2/m", "property": "Bader charges", "method": {"name": "r²SCAN, with Bader's analysis of the density", "program": "our DFT code", "known_error": "In our tests on over 100 crystals, our DFT code's and VASP's mean charges of an element differed by 0.01 e in the median, and by about 0.3 e at most, in perchlorates, where our DFT code's match a calculation with all the electrons."}, "notes": ["Sites are numbered by element in the order of the structure's list, and are given only where an element's atoms differ by 0.05 e or more.", "A Bader charge is not an oxidation state: in a salt it's usually smaller, and in an alloy it also counts how the atoms share the space.", "Our own script averages the atoms' charges, and gives any maximum of the density on a bond between two like atoms of a non-metal or metalloid to those atoms.", "The values leave out spin–orbit coupling.", "The remaining notes are on the crystal's structure and ground state.", "A partly filled 5f shell has several states in r²SCAN, and a calculation can end in one that is up to 0.1 eV per atom above the lowest, with another gap and another ranking of the magnetic orders.", "The ground state's moments on neptunium are the spins alone, without the orbital moments that spin–orbit coupling brings. The real moments on neptunium, and their order, may be quite different, or they may vanish.", "r²SCAN puts the filled 5f levels of neptunium too high and the empty ones too low, so the real gap may be much wider than r²SCAN's.", "r²SCAN can choose the wrong magnetic order, or give one to a crystal that really has none."], "structure": {"cell": {"a": 6.562, "b": 3.98, "c": 6.846, "beta": 107.88}, "sites": [["Na", "1a", 0, 0, 0], ["Na", "1e", 0.5, 0.5, 0], ["Li", "1f", 0, 0.5, 0.5], ["Np", "1g", 0.5, 0, 0.5], ["S", "2m", 0.2588, 0, 0.7202], ["S", "2n", 0.2599, 0.5, 0.2771]], "relaxed_in": "r²SCAN", "starting_structure": "a calculated one from the Alexandria database"}, "values": {"mean_charges_e": {"Na": 0.86, "Li": 0.91, "Np": 2.04, "S": -1.17}, "charges_of_unlike_sites_e": {"S1": -1.11, "S2": -1.22}, "mean_basin_volumes_Å3": {"Na": 9.2, "Li": 3.9, "Np": 18.1, "S": 32.4}}, "ground_state": {"method": "r²SCAN", "program": "our DFT code", "energy_above_hull_meV_per_atom": 71, "magnetic_order": "antiferromagnetic"}, "run_times": {"this_property": ["Our DFT code, r²SCAN single point with Bader charges (16 atoms, 120 k-points, spin-polarised): 31 s on 16 vCPUs (Intel Xeon)."]}}